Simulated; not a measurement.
{"film": "organosilicate glass (SiCOH) with one methyl group to three Si", "guest": "Ru", "charge": "0", "method": "Plane-wave PAW DFT in our DFT code, at Γ, in fixed periodic cells with one added atom of the guest. Many starts were proposed by a learned potential, and r²SCAN found every structure here, with a cutoff of 330 eV, coarse grids and a held total spin. Energies are single points at those structures, with a free spin and the program's search for lower electronic states, in r²SCAN, r²SCAN+rVV10 and PBEsol at 570 eV, and in HSE06 and DD-PBE0 at 510 eV. (The cutoffs are smooth, and the program's warnings quote their upper ends, 10% higher.) Another method may prefer another site, spin or path than r²SCAN's. DD-PBE0 is PBE0 with 1/ε∞ of exact exchange, here 0.48. A full shell with a wide gap was tested for a magnetic state only in r²SCAN. There is no spin–orbit coupling, and no thermal or zero-point term. A cell's highest filled and lowest empty Kohn–Sham levels are given where they lie at the guest, shifted for its images, which can put them outside the gap.", "cells": "The film is modelled by 5 periodic cells, with no surface, which were chosen from 12 for a low energy and a wide gap. Each was built from chosen groups, with no dangling bond, by Wooten, Winer and Weaire's bond switching on our own rough springs, at a chosen 1.72 g/cm³, so its chemistry is assumed, and a deposited film has more defects. The learned potential PET-MAD-S 1.6 then relaxed each, with or without a brief anneal, and kept whichever of 60 or more local disturbances lowered it, and r²SCAN+rVV10 relaxed it to zero stress. This record uses 3 of them.", "check_against_measurements": "This film and charge haven't been checked. In the method's main check, which it missed, singly charged ions' barriers in SiO₂ and As₂Se₃ were about a quarter too low. Six looser comparisons were from 56% too low to 31% too high, and four disputed or doubtful measurements were missed by factors of 2 to 9.", "known_errors": "Cells' barriers scatter by a median 21% of their mean. A missed chain leaves a barrier too high, and a missed site too low. Searched twice as hard from another seed, 11 barriers under 2.8 eV moved by a mean of 7% (37% at worst). Higher ones are usually too high: 11 moved by a mean of 12% (39% at worst), mostly downwards. The RPA, at r²SCAN's structures, differed from 113 full shells' barriers by a mean of 4%, and VASP's r²SCAN from 14 barriers by 1%. In cells four times as large, 9 barriers at charge +1 moved by a mean of 1.4%, and 3 other saddles weren't found again. Real films have rarer and deeper traps, and other defects, than a few small cells do.", "film_alone": {"atoms_in_a_cell": {"Si": 30, "C": 10, "O": 55, "H": 30}, "density_g_per_cm3": 1.79, "r²SCAN_permittivity_at_Γ_as_a_median_of_three_cells": {"static": 3.27, "optical": 2.07}, "gap_at_Γ_eV": {"r²SCAN": 6.36, "r²SCAN+rVV10": 6.22, "PBEsol": 5.68, "HSE06": 7.25, "DD-PBE0": 10.12}}, "definitions": "A cell's barrier is the highest top on the lowest chain of hops found that takes the guest from its lowest site to a site at least 10 Å away, and counts from the lowest site. The search, in r²SCAN, pulled the guest from the low sites in many directions, ran elastic bands between some of them, converged the saddles that mattered, and relaxed to both sides of each. The other methods were run only at the first site and r²SCAN's one or two highest tops, so they can miss their own highest. It's that atom's own barrier, with no field and no other defect. The charge is the whole cell's, and the barrier has no correction for its images. The film's strain energy is that of its atoms as they stand, with the guest taken away, over the untouched film. Its lasting change compares the last site with the first, each emptied and relaxed. Two of the film's atoms count as bonded up to 0.33 Å over their covalent radii's sum, unless both are Si, Ge, B or P and they share two or more N, O or C neighbours. A bond is listed as broken or made only if their distance also changes by over 0.5 Å, and a metal's contacts with metals, Si or Ge aren't listed.", "this_charge's_mean_energy_over_the_stablest_at_mid-gap_eV": {"r²SCAN": 0.0, "HSE06": 0.0}, "mean_barrier_eV": {"r²SCAN": 2.36, "r²SCAN+rVV10": 2.32, "PBEsol": 2.06, "HSE06": 2.3, "DD-PBE0": 2.17}, "methods_spread_percent_of_r²SCAN's": 13, "methods_agree_on_the_cells'_order": false, "rates": {"about": "log₁₀ of the rate a second of such a move, from each method's mean barrier, with an assumed prefactor of 10¹³ a second, no field, and the film and the charge unchanged. An error of 0.2 eV is 1.5 powers of ten at 400 °C.", "100 °C": {"r²SCAN": -18.9, "r²SCAN+rVV10": -18.3, "PBEsol": -14.8, "HSE06": -18.1, "DD-PBE0": -16.3, "r²SCAN's_slowest_and_fastest_cells": [-23.9, -10.5]}, "400 °C": {"r²SCAN": -4.7, "r²SCAN+rVV10": -4.4, "PBEsol": -2.4, "HSE06": -4.2, "DD-PBE0": -3.2, "r²SCAN's_slowest_and_fastest_cells": [-7.4, 0.0]}}, "by_cell": {"cell 1": {"search": "7 paths that a learned potential proposed, 492 pulls (189 of them drawing together atoms of the film that had lost a bond) and 13 bands met 411 sites and 34 converged saddles, in 32,265 force calls, of which the last 6,969 gained little or nothing.", "barrier_eV": {"r²SCAN+rVV10": 2.76, "PBEsol": 2.48, "HSE06": 2.43, "DD-PBE0": 2.18}, "r²SCAN": {"lowest_site": {"film's_bonds_changed": {"broken": {"Si–C": 1, "C–H": 1}}, "neighbours_Å": "H 1.56, C 1.99, C 2.02, O 2.41", "guest's_Bader_charge_e": 0.09, "cell's_moment_μB": 0, "highest_filled_level": {"over_the_film's_valence_edge_eV": 2.46, "share_on_the_guest": 0.76}, "lowest_empty_level": {"over_the_film's_valence_edge_eV": 4.88, "share_on_the_guest": 0.45}, "film's_strain_energy_eV": 7.04, "atoms_within_3.6_Å_of_the_guest_xyz": "H 0.88 -0.80 -1.01; C -0.25 -1.80 0.80; C 1.56 1.29 -0.02; Si -0.57 -0.33 -2.18; H -1.34 -1.78 0.55; H 1.04 1.99 -0.70; O -0.08 1.20 2.09; H -0.15 -1.78 1.89; H 0.22 -2.68 0.37; H 2.53 1.06 -0.44; Si 1.42 1.85 1.71; O -2.22 -0.24 -2.26; O 0.06 0.93 -3.06; O -3.47 -0.05 0.09; O -0.25 -1.66 -3.09"}, "highest_top": {"distance_from_the_lowest_site_Å": 3.1, "film's_bonds_changed_since_then": {"made": {"Si–C": 1, "C–H": 1}}, "neighbours_Å": "H 1.62, H 1.71, H 1.82, H 2.22", "guest's_Bader_charge_e": 0.24, "cell's_moment_μB": 0.0, "highest_filled_level": {"over_the_film's_valence_edge_eV": 3.85, "share_on_the_guest": 0.7}, "lowest_empty_level": {"over_the_film's_valence_edge_eV": 5.21, "share_on_the_guest": 0.54}, "film's_strain_energy_eV": 2.03}, "hops": [{"top_eV": 1.64, "neighbours_at_the_top_Å": "H 1.56, H 1.78, C 2.01, H 2.28", "next_site_eV": 0.83, "neighbours_there_Å": "H 1.52, H 1.55, C 2.00, C 2.03, H 2.16", "guest_moves_Å": 2.0, "film's_largest_move_Å": 2.5, "lesser_sites_passed": 4}, {"top_eV": 1.67, "neighbours_at_the_top_Å": "H 1.54, H 1.94, H 1.97, H 1.98, C 2.05", "next_site_eV": 0.83, "neighbours_there_Å": "H 1.52, H 1.55, C 2.00, C 2.03, H 2.17", "guest_moves_Å": 0.0, "film's_largest_move_Å": 3.2, "lesser_sites_passed": 1}, {"top_is": "the highest point of a pull or a band, as no saddle converged", "neighbours_at_the_top_Å": "H 1.62, H 1.71, H 1.82, H 2.22", "next_site_eV": 1.64, "neighbours_there_Å": "H 1.54, H 1.87, H 1.89, H 1.93, C 2.07", "guest_moves_Å": 1.6, "film's_largest_move_Å": 2.9, "lesser_sites_passed": 3}, {"top_eV": 2.16, "top_is": "the highest point of a pull or a band, as no saddle converged", "neighbours_at_the_top_Å": "H 1.54, H 1.86, C 2.05, H 2.15", "next_site_eV": 0.36, "neighbours_there_Å": "H 1.59, H 1.60, H 1.99, C 2.06, C 2.09, O 2.21", "guest_moves_Å": 3.2, "film's_largest_move_Å": 4.8, "lesser_sites_passed": 3}, {"top_eV": 2.19, "neighbours_at_the_top_Å": "H 1.55, C 2.01, O 2.20, O 2.47", "neighbours_there_Å": "H 1.54, C 2.03, O 2.11, Si 2.31, O 2.36", "guest_moves_Å": 3.1, "film's_largest_move_Å": 2.6, "lesser_sites_passed": 3}, {"top_eV": 1.78, "neighbours_at_the_top_Å": "H 1.56, C 2.03, O 2.56", "next_site_eV": 1.31, "neighbours_there_Å": "H 1.57, H 1.75, C 2.09, O 2.23, H 2.34, O 2.55", "guest_moves_Å": 3.2, "film's_largest_move_Å": 4.6, "lesser_sites_passed": 3}], "film's_bonds_changed_at_the_end": {"broken": {"C–H": 2}, "made": {"Si–C": 1, "C–H": 2}}, "lasting_change_in_the_film_eV": -0.98}}, "cell 2": {"search": "9 paths that a learned potential proposed, 493 pulls (176 of them drawing together atoms of the film that had lost a bond) and 17 bands met 410 sites and 47 converged saddles, in 32,164 force calls, of which the last 653 gained little or nothing.", "barrier_eV": {"r²SCAN+rVV10": 2.51, "PBEsol": 2.2, "HSE06": 2.66, "DD-PBE0": 2.65}, "r²SCAN": {"lowest_site": {"film's_bonds_changed": {"broken": {"Si–C": 1, "C–H": 1}}, "neighbours_Å": "H 1.58, C 1.79, Si 2.23, O 2.24, O 2.56", "guest's_Bader_charge_e": -0.04, "cell's_moment_μB": 0, "highest_filled_level": {"over_the_film's_valence_edge_eV": 2.84, "share_on_the_guest": 0.71}, "lowest_empty_level": {"over_the_film's_valence_edge_eV": 5.26, "share_on_the_guest": 0.41}, "film's_strain_energy_eV": 8.57}, "highest_top": {"distance_from_the_lowest_site_Å": 3.6, "film's_bonds_changed_since_then": {"broken": {"Si–O": 1}, "made": {"Si–C": 1}}, "neighbours_Å": "H 1.58, O 2.06, O 2.21, Si 2.35, O 2.39", "guest's_Bader_charge_e": 0.36, "cell's_moment_μB": 0, "highest_filled_level": {"over_the_film's_valence_edge_eV": 2.77, "share_on_the_guest": 0.68}, "lowest_empty_level": {"over_the_film's_valence_edge_eV": 4.67, "share_on_the_guest": 0.62}, "film's_strain_energy_eV": 8.74}, "hops": [{"top_eV": 1.3, "top_is": "the highest point of a pull or a band, as no saddle converged", "neighbours_at_the_top_Å": "H 1.54, C 1.80, Si 2.24, O 2.47", "next_site_eV": 0.04, "neighbours_there_Å": "H 1.56, C 1.80, Si 2.27, O 2.31, O 2.35", "guest_moves_Å": 0.3, "film's_largest_move_Å": 1.2}, {"neighbours_at_the_top_Å": "H 1.58, O 2.06, O 2.21, Si 2.35, O 2.39", "next_site_eV": 1.29, "neighbours_there_Å": "O 2.01, O 2.16, Si 2.25, O 2.44, O 2.47", "guest_moves_Å": 3.8, "film's_largest_move_Å": 2.6, "lesser_sites_passed": 5}, {"top_eV": 1.31, "neighbours_at_the_top_Å": "O 1.97, Si 2.24, O 2.30", "next_site_eV": 1.62, "neighbours_there_Å": "O 1.99, O 2.16, Si 2.23, O 2.36", "guest_moves_Å": 2.6, "film's_largest_move_Å": 1.3, "lesser_sites_passed": 2}, {"top_eV": 2.15, "neighbours_at_the_top_Å": "O 1.97, O 2.18, Si 2.23, O 2.34", "next_site_eV": 1.38, "neighbours_there_Å": "O 1.87, O 2.10, Si 2.24", "guest_moves_Å": 3.9, "film's_largest_move_Å": 2.7, "lesser_sites_passed": 8}, {"top_eV": 2.3, "neighbours_at_the_top_Å": "O 2.04, O 2.09, Si 2.35", "next_site_eV": 1.03, "neighbours_there_Å": "H 1.55, C 2.10, O 2.12, O 2.33", "guest_moves_Å": 1.4, "film's_largest_move_Å": 3.1}, {"top_eV": 1.34, "top_is": "the highest point of a pull or a band, as no saddle converged", "neighbours_at_the_top_Å": "H 1.54, C 2.03", "next_site_eV": 0.88, "neighbours_there_Å": "H 1.55, H 1.57, C 1.82, O 2.51, O 2.56", "guest_moves_Å": 1.3, "film's_largest_move_Å": 2.2, "lesser_sites_passed": 1}], "film's_bonds_changed_at_the_end": {"broken": {"C–H": 2}, "made": {"Si–C": 1, "C–H": 1}}, "lasting_change_in_the_film_eV": 0.0}}, "cell 3": {"search": "214 pulls and 10 bands met 136 sites and 17 converged saddles, in 8,596 force calls, of which the last 4,682 gained little or nothing.", "barrier_eV": {"r²SCAN": 1.74, "r²SCAN+rVV10": 1.69, "PBEsol": 1.51, "HSE06": 1.8, "DD-PBE0": 1.69}, "r²SCAN": {"lowest_site": {"film's_bonds_changed": {"broken": {"Si–C": 1}}, "neighbours_Å": "C 2.03, Si 2.26, O 2.35", "guest's_Bader_charge_e": 0.05, "cell's_moment_μB": 2.0, "guest's_Hirshfeld_moment_μB": 1.86, "highest_filled_level": {"over_the_film's_valence_edge_eV": 3.14, "share_on_the_guest": 0.78}, "lowest_empty_level": {"over_the_film's_valence_edge_eV": 4.57, "share_on_the_guest": 0.82}, "film's_strain_energy_eV": 4.05}, "highest_top": {"distance_from_the_lowest_site_Å": 5.3, "film's_bonds_changed_since_then": {"made": {"Si–C": 1}}, "neighbours_Å": "H 1.88, H 1.93, O 2.21, O 2.29, Si 2.44", "guest's_Bader_charge_e": 0.2, "cell's_moment_μB": 2.0, "guest's_Hirshfeld_moment_μB": 1.72, "highest_filled_level": {"over_the_film's_valence_edge_eV": 3.9, "share_on_the_guest": 0.7}, "lowest_empty_level": {"over_the_film's_valence_edge_eV": 5.68, "share_on_the_guest": 0.67}, "film's_strain_energy_eV": 0.83}, "hops": [{"top_is": "the highest point of a pull or a band, as no saddle converged", "neighbours_at_the_top_Å": "H 1.70, H 2.04, H 2.06, O 2.41", "neighbours_there_Å": "H 1.58, C 2.07, O 2.54, O 2.61", "guest_moves_Å": 3.9, "film's_largest_move_Å": 3.4, "lesser_sites_passed": 5}, {"top_is": "the highest point of a pull or a band, as no saddle converged", "neighbours_at_the_top_Å": "H 1.56, C 2.03, O 2.54", "neighbours_there_Å": "H 1.56, C 2.08, O 2.36, O 2.47", "guest_moves_Å": 4.3, "film's_largest_move_Å": 4.6, "lesser_sites_passed": 3}, {"neighbours_at_the_top_Å": "H 1.88, H 1.93, O 2.21, O 2.29, Si 2.44", "neighbours_there_Å": "C 2.03, Si 2.25, O 2.38", "guest_moves_Å": 3.1, "film's_largest_move_Å": 2.9, "lesser_sites_passed": 1}, {"neighbours_at_the_top_Å": "H 1.77, H 2.10, O 2.26, Si 2.60", "neighbours_there_Å": "H 1.57, H 1.91, C 2.07, O 2.42", "guest_moves_Å": 1.0, "film's_largest_move_Å": 1.8}, {"neighbours_there_Å": "H 1.60, C 2.06, H 2.27, O 2.35, O 2.52", "guest_moves_Å": 0.7, "film's_largest_move_Å": 2.0, "lesser_sites_passed": 2}, {"top_is": "the highest point of a pull or a band, as no saddle converged", "neighbours_at_the_top_Å": "H 1.58, C 1.98", "neighbours_there_Å": "H 1.57, C 2.04, H 2.37, O 2.44", "guest_moves_Å": 3.7, "film's_largest_move_Å": 2.9, "lesser_sites_passed": 2}], "film's_bonds_changed_at_the_end": {"broken": {"C–H": 1}, "made": {"Si–C": 1}}, "lasting_change_in_the_film_eV": 0.0}}}, "doubts": ["Some of these results are doubtful; see the notes after them."], "notes_on_the_results": {"doubts": ["The highest top in cell 1 is the highest point of a pull or a band, as no saddle converged, so it's rough.", "The search in cell 2 was still finding lower chains or sites near its end."]}, "run_times": ["further relaxations at one charge, in r²SCAN at the searches' cutoff, in our DFT code, 3 runs (126 atoms): 160 to 226 s each on one H200.", "a stretch of the search for hops, in r²SCAN at the searches' cutoff, in our DFT code, 5 runs (126 atoms): 362 to 3,002 s each on one H200.", "searches for saddles and their ends with a learned potential, and not DFT, 4 runs (126 atoms): 971 to 1,070 s each on one shared H100.", "saddles from proposed paths, in r²SCAN at the searches' cutoff, in our DFT code, 2 runs (126 atoms): 340 to 502 s each on one H200.", "bands that could complete a lower chain, in r²SCAN at the searches' cutoff, in our DFT code (126 atoms): 49 s on one H100.", "single points in r²SCAN, with the search for lower states, in our DFT code, 10 runs (125 to 126 atoms): 106 to 1,574 s each on 8 vCPUs (AMD EPYC, Intel Xeon).", "single points in r²SCAN, then r²SCAN+rVV10, then PBEsol, with the search for lower states, in our DFT code, 7 runs (126 atoms): 224 to 775 s each on 8 vCPUs (AMD EPYC, Intel Xeon).", "single points in HSE06, then DD-PBE0, with the search for lower states, in our DFT code, 7 runs (126 atoms): 33 to 79 s each on one H200.", "relaxations of the film with the guest taken out, in r²SCAN at the searches' cutoff, in our DFT code, 3 runs (125 atoms): 299 to 640 s each on 4 vCPUs (AMD EPYC)."]}